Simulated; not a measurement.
{"formula": "ScZr3Sn", "space_group": "P-1", "property": "relaxed structure and formation energy", "method": {"name": "r²SCAN", "program": "dft", "known_error": "On alloys and other crystals with few anions or none in our tests, it missed measured formation enthalpies by 0.05 eV per atom and volumes by 1.5% on average. Its competing phases and elements may have used any of our builds. Put on one zero, their energies agreed within 0.13 meV per atom in nine of ten, but about one magnetic run in fifty ended in another state."}, "notes": ["A learned potential took the relaxation's first steps, and DFT finished it. No distortion of lower symmetry was looked for, except any that an order of spins or orbitals brings, so the crystal may be unstable against one.", "The values with spin–orbit coupling rest on a further run, with no atom moved. All the others leave it out.", "The hull is built from a list of measured and predicted phases of these elements, in the same method. Most of those were relaxed by a learned potential and then loosely by DFT, which in a few left the potential's cell as it was.", "In our tests the cohesive energies of 22 transition metals missed by 0.4 eV per atom on average, and a compound carries its elements' errors in proportion.", "The states at the Fermi level are averaged over about 0.1 eV.", "A label such as Zr1 counts that element's sites, in the structure's order.", "The formation energy is relative to hcp Sc (ferromagnetic in r²SCAN, unlike the real metal; the moments lower that metal by about 40 meV per Sc atom), ω-Zr (lower in r²SCAN than its usual form) and grey Sn.", "Our list of phases has no other structure of this formula, so none was compared.", "r²SCAN puts grey tin, the reference for Sn, about 0.1 eV per atom too far below white tin, the metal (against the real difference in Mehl et al., arXiv:2010.07168). So a metal's formation energy can be about 0.1 eV too high for each Sn atom, as our fit to measured intermetallics also finds, with a wide scatter. That changes its energy above the hull only where elemental Sn is a competing phase."], "structure": {"cell": {"a": 5.655, "b": 5.94, "c": 8.343, "alpha": 92.43, "beta": 109.3, "gamma": 117.07}, "sites": [["Sc", "2i", 0.0105, 0.2464, 0.448], ["Zr", "2i", 0.2124, 0.7389, 0.9558], ["Zr", "2i", 0.3691, 0.7656, 0.3459], ["Zr", "2i", 0.3951, 0.2828, 0.2454], ["Sn", "2i", 0.1907, 0.2164, 0.8418]], "relaxed_in": "r²SCAN", "before_relaxation": {"source": "a calculated one from the Alexandria database", "space_group": "P-1", "cell": {"a": 5.633, "b": 5.938, "c": 8.337, "alpha": 92.37, "beta": 109.1, "gamma": 116.8}, "sites": [["Sc", "2i", 0.0097, 0.2467, 0.4476], ["Zr", "2i", 0.2116, 0.7406, 0.9557], ["Zr", "2i", 0.3744, 0.7651, 0.3475], ["Zr", "2i", 0.3959, 0.2807, 0.2454], ["Sn", "2i", 0.1906, 0.2193, 0.8411]]}}, "values": {"formation_energy_eV_per_atom": -0.272, "energy_above_hull_meV_per_atom": 104, "cohesive_energy_eV_per_atom": 5.14, "band_gap_eV": 0.0, "states_at_fermi_level_per_eV_per_atom": 0.74, "unenhanced_sommerfeld_coefficient_mJ_per_K2_per_mol_of_atoms": 1.73, "density_g_per_cm3": 6.34, "volume_Å3_per_atom": 22.92, "magnetic_order": "none", "formation_energy_with_spin_orbit_eV_per_atom": -0.273, "band_gap_with_spin_orbit_eV": 0.0, "states_at_fermi_level_with_spin_orbit_per_eV_per_atom": 0.74, "dimensions_of_bonding": 3, "is_polar": false, "nearest_neighbours_Å": {"Zr–Zr": 3.03, "Sc–Sc": 3.05, "Zr–Sn": 3.07}, "neighbours": {"Sc": "2 Sc at 3.05 and 3.16 Å, 2 Sn at 3.08 and 3.14 Å and 8 Zr at 3.11 to 3.44 Å [anticuboctahedron]", "Zr1": "7 Zr at 3.05 to 3.46 Å, 4 Sn at 3.07 to 3.34 Å and 1 Sc at 3.20 Å", "Zr2": "6 Zr at 3.03 to 3.32 Å, 2 Sn at 3.09 and 3.32 Å and 4 Sc at 3.14 to 3.39 Å [anticuboctahedron]", "Zr3": "6 Zr at 3.03 to 3.46 Å, 3 Sn (1 at 3.10, 1 at 3.12 and 1 at 3.14 Å) and 3 Sc (1 at 3.11, 1 at 3.29 and 1 at 3.44 Å)", "Sn": "9 Zr at 3.07 to 3.34 Å, 2 Sc at 3.08 and 3.14 Å and 1 Sn at 3.60 Å [anticuboctahedron]"}, "lowest_mixture_of_other_formulas": [{"formula": "Zr", "share_of_atoms": 0.467}, {"formula": "Sc5Sn3", "space_group": "P6_3/mcm", "share_of_atoms": 0.32, "formation_energy_eV_per_atom": -0.753, "structure_is_from": "the Materials Project"}, {"formula": "Zr5Sn3", "space_group": "P6_3/mcm", "share_of_atoms": 0.213, "formation_energy_eV_per_atom": -0.633, "structure_is_from": "the Materials Project"}], "energy_above_that_mixture_meV_per_atom": 104}, "notes_on_the_results": {"notes": ["No lower state came from starting with parallel or opposed spins."]}, "run_times": {"relaxation_and_ground_state": ["The learned potential PET-MAD, first guess at the structure, which DFT may not use (10 atoms): 15 s on 4 vCPUs (AMD EPYC).", "r²SCAN single point (10 atoms, 48 k-points, spin-polarised): 51 s on 4 vCPUs (Intel Xeon).", "r²SCAN single point, 11 runs (10 atoms): from 11 s to 54 s (both of those: 168 k-points, spin-polarised, light settings) on 16 vCPUs, summing to 4.3 min.", "r²SCAN relaxation (10 atoms, 168 k-points, 7 steps): 24 s on 16 vCPUs (AMD EPYC).", "r²SCAN single point with band energies (10 atoms, 224 k-points, bands at 538 k-points): 34 s on 16 vCPUs (Intel Xeon).", "r²SCAN single point with density of states (10 atoms, 90 k-points, 720-point k-mesh for the density of states): 15 s on 16 vCPUs (AMD EPYC).", "r²SCAN+SOC single point with density of states (10 atoms, 90 k-points, 720-point k-mesh for the density of states): 72 s on 16 vCPUs (AMD EPYC).", "Together these used 1.9 vCPU-hours."]}}